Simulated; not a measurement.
{"series": "Core levels of the products of the adsorption of the chlorosilanes on bare Co(0001)", "what_changes": "the number of Cl", "about": "These values are gathered from the members' own records, and the series may have further members that aren't given here. A pair of members is compared in the methods that have both. The methods disagree on it if two put it in opposite orders, each by more than any stated margin, and it's otherwise too close to tell if one is within that margin. Signs are counted likewise. A percentage is null where the mean size is within the margin. Agreement between methods doesn't show that they're right.", "quantities": [{"quantity": "Si 2p3/2 binding energy from the Fermi level, in eV", "methods_and_checks": ["Plane-wave PAW DFT in VASP 6.6.1, as the difference of total energies with and without a core hole, corrected on a surface for the hole's periodic images. Each functional takes the same structure, which r²SCAN+rVV10 in our DFT code relaxed, mostly from a learned potential's proposal. Each element's binding energies are tied to one measured line, so the functionals' agreement on their size shows little, and it's their changes between members that test them. The runs have a frozen core, and on our test molecules r²SCAN's 2p shifts of Al, Si, P and S were on average 6 to 7% larger than all-electron PySCF's, by up to 0.6 eV, and some metals' were off by as large a share or more. A small shift whose initial- and final-state parts nearly cancel can be off by a larger one. A member with unlike atoms of an element gives the sort that its note names. Unless the quantity names an element, that atom can be of another element from one member to the next, as the one that binds comes first. Outside metals each face has its own zero, its vacuum level, so a change of binding energy between faces includes that of their potentials, and spectra wouldn't show it as it stands. Members can differ in their site and coverage, and their own records have the known errors."], "members": [{"member": "SiH4", "note": "2p3/2 of Si in SiH3, bonded to 3 H, and to 3 Co of the surface; its sort is unchecked against measurements", "r²SCAN": 99.66, "RPBE": 99.73, "PBEsol": 99.76}, {"member": "SiH3Cl", "note": "2p3/2 of Si in ClH2Si, bonded to 2 H and Cl, and to 3 Co of the surface; its sort is unchecked against measurements", "r²SCAN": 100.33, "RPBE": 100.31, "PBEsol": 100.35}, {"member": "SiH2Cl2", "note": "2p3/2 of Si in Cl2Si, bonded to 2 Cl, and to 2 Co of the surface; its sort is unchecked against measurements", "r²SCAN": 100.41, "RPBE": 100.4, "PBEsol": 100.47}, {"member": "SiHCl3", "note": "2p3/2 of Si in Cl2Si, bonded to 2 Cl, and to 3 Co of the surface; its sort is unchecked against measurements", "r²SCAN": 100.36, "RPBE": 100.36, "PBEsol": 100.44}, {"member": "SiCl4", "note": "2p3/2 of Si in Cl2Si, bonded to 2 Cl, and to 2 Co of the surface; its sort is unchecked against measurements", "r²SCAN": 100.44, "RPBE": 100.47, "PBEsol": 100.54}], "agreement": {"margin": 0.1, "all methods": {"on_each_member's_sign": {"agree": 5, "disagree": 0}, "on_each_pair's_order": {"agree": 5, "disagree": 0, "too_close_to_tell": 5}}, "RPBE against r²SCAN": {"on_each_member's_sign": {"agree": 5, "disagree": 0}, "on_each_pair's_order": {"agree": 5, "disagree": 0, "too_close_to_tell": 5}, "mean_difference": 0.014, "mean_absolute_difference_as_percent_of_the_mean_size": 0.0, "mean_absolute_difference_in_changes_between_members_as_percent_of_their_mean_size": 13.4}, "PBEsol against r²SCAN": {"on_each_member's_sign": {"agree": 5, "disagree": 0}, "on_each_pair's_order": {"agree": 5, "disagree": 0, "too_close_to_tell": 5}, "mean_difference": 0.072, "mean_absolute_difference_as_percent_of_the_mean_size": 0.1, "mean_absolute_difference_in_changes_between_members_as_percent_of_their_mean_size": 12.2}}}, {"quantity": "shift of the named atom's line from the free molecule's, in eV", "methods_and_checks": ["Plane-wave PAW DFT in VASP 6.6.1, as the difference of total energies with and without a core hole, corrected on a surface for the hole's periodic images. Each functional takes the same structure, which r²SCAN+rVV10 in our DFT code relaxed, mostly from a learned potential's proposal. Each element's binding energies are tied to one measured line, so the functionals' agreement on their size shows little, and it's their changes between members that test them. The runs have a frozen core, and on our test molecules r²SCAN's 2p shifts of Al, Si, P and S were on average 6 to 7% larger than all-electron PySCF's, by up to 0.6 eV, and some metals' were off by as large a share or more. A small shift whose initial- and final-state parts nearly cancel can be off by a larger one. A member with unlike atoms of an element gives the sort that its note names. Unless the quantity names an element, that atom can be of another element from one member to the next, as the one that binds comes first. Outside metals each face has its own zero, its vacuum level, so a change of binding energy between faces includes that of their potentials, and spectra wouldn't show it as it stands. Members can differ in their site and coverage, and their own records have the known errors."], "members": [{"member": "SiH4", "note": "2p3/2 of Si in SiH3, bonded to 3 H, and to 3 Co of the surface; counted from free SiH4's Si bonded to 4 H; its sort is unchecked against measurements", "r²SCAN": -2.43, "RPBE": -2.59, "PBEsol": -2.24}, {"member": "SiH3Cl", "note": "2p3/2 of Si in ClH2Si, bonded to 2 H and Cl, and to 3 Co of the surface; counted from free SiH3Cl's Si bonded to 3 H and Cl; its sort is unchecked against measurements", "r²SCAN": -2.71, "RPBE": -2.87, "PBEsol": -2.54}, {"member": "SiH2Cl2", "note": "2p3/2 of Si in Cl2Si, bonded to 2 Cl, and to 2 Co of the surface; counted from free SiH2Cl2's Si bonded to 2 H and 2 Cl; its sort is unchecked against measurements", "r²SCAN": -3.43, "RPBE": -3.5, "PBEsol": -3.16}, {"member": "SiHCl3", "note": "2p3/2 of Si in Cl2Si, bonded to 2 Cl, and to 3 Co of the surface; counted from free SiHCl3's Si bonded to H and 3 Cl; its sort is unchecked against measurements", "r²SCAN": -4.17, "RPBE": -4.18, "PBEsol": -3.84}, {"member": "SiCl4", "note": "2p3/2 of Si in Cl2Si, bonded to 2 Cl, and to 2 Co of the surface; counted from free SiCl4's Si bonded to 4 Cl; its sort is unchecked against measurements", "r²SCAN": -4.75, "RPBE": -4.66, "PBEsol": -4.34}], "agreement": {"margin": 0.1, "all methods": {"on_each_member's_sign": {"agree": 5, "disagree": 0}, "on_each_pair's_order": {"agree": 10, "disagree": 0}}, "RPBE against r²SCAN": {"on_each_member's_sign": {"agree": 5, "disagree": 0}, "on_each_pair's_order": {"agree": 10, "disagree": 0}, "mean_difference": -0.062, "mean_absolute_difference_as_percent_of_the_mean_size": 2.8, "mean_absolute_difference_in_changes_between_members_as_percent_of_their_mean_size": 10.7}, "PBEsol against r²SCAN": {"on_each_member's_sign": {"agree": 5, "disagree": 0}, "on_each_pair's_order": {"agree": 10, "disagree": 0}, "mean_difference": 0.274, "mean_absolute_difference_as_percent_of_the_mean_size": 7.8, "mean_absolute_difference_in_changes_between_members_as_percent_of_their_mean_size": 10.2}}}, {"quantity": "shift from the substrate's own line, of a surface atom that the species has changed, in eV", "methods_and_checks": ["Plane-wave PAW DFT in VASP 6.6.1, as the difference of total energies with and without a core hole, corrected on a surface for the hole's periodic images. Each functional takes the same structure, which r²SCAN+rVV10 in our DFT code relaxed, mostly from a learned potential's proposal. Each element's binding energies are tied to one measured line, so the functionals' agreement on their size shows little, and it's their changes between members that test them. The runs have a frozen core, and on our test molecules r²SCAN's 2p shifts of Al, Si, P and S were on average 6 to 7% larger than all-electron PySCF's, by up to 0.6 eV, and some metals' were off by as large a share or more. A small shift whose initial- and final-state parts nearly cancel can be off by a larger one. A member with unlike atoms of an element gives the sort that its note names. Unless the quantity names an element, that atom can be of another element from one member to the next, as the one that binds comes first. Outside metals each face has its own zero, its vacuum level, so a change of binding energy between faces includes that of their potentials, and spectra wouldn't show it as it stands. Members can differ in their site and coverage, and their own records have the known errors."], "members": [{"member": "SiH4", "note": "2p3/2 of surface Co bonded to H and 9 Co, and to Si of the species; its own record has a doubt; its sort is unchecked against measurements", "r²SCAN": 0.04, "RPBE": 0.02, "PBEsol": 0.0}, {"member": "SiH3Cl", "note": "2p3/2 of surface Co bonded to H and 9 Co, and to Si of the species; its own record has a doubt; its sort is unchecked against measurements", "r²SCAN": 0.05, "RPBE": 0.03, "PBEsol": 0.0}, {"member": "SiH2Cl2", "note": "2p3/2 of surface Co bonded to H and 9 Co, and to Si of the species; its own record has a doubt; its sort is unchecked against measurements", "r²SCAN": 0.05, "RPBE": 0.04, "PBEsol": 0.01}, {"member": "SiHCl3", "note": "2p3/2 of surface Co bonded to H and 9 Co, and to Si of the species; its own record has a doubt; its sort is unchecked against measurements", "r²SCAN": -0.06, "RPBE": -0.05, "PBEsol": -0.08}, {"member": "SiCl4", "note": "2p3/2 of surface Co bonded to 9 Co, and to Si of the species; its own record has a doubt; its sort is unchecked against measurements", "r²SCAN": 0.02, "RPBE": 0.03, "PBEsol": 0.0}], "agreement": {"margin": 0.1, "all methods": {"on_each_member's_sign": {"agree": 0, "disagree": 0, "too_close_to_tell": 5}, "on_each_pair's_order": {"agree": 0, "disagree": 0, "too_close_to_tell": 10}}, "RPBE against r²SCAN": {"on_each_member's_sign": {"agree": 0, "disagree": 0, "too_close_to_tell": 5}, "on_each_pair's_order": {"agree": 0, "disagree": 0, "too_close_to_tell": 10}, "mean_difference": -0.006, "mean_absolute_difference_as_percent_of_the_mean_size": null, "mean_absolute_difference_in_changes_between_members_as_percent_of_their_mean_size": null}, "PBEsol against r²SCAN": {"on_each_member's_sign": {"agree": 0, "disagree": 0, "too_close_to_tell": 5}, "on_each_pair's_order": {"agree": 0, "disagree": 0, "too_close_to_tell": 10}, "mean_difference": -0.034, "mean_absolute_difference_as_percent_of_the_mean_size": null, "mean_absolute_difference_in_changes_between_members_as_percent_of_their_mean_size": null}}}, {"quantity": "Cl 2p3/2 binding energy from the Fermi level, in eV", "methods_and_checks": ["Plane-wave PAW DFT in VASP 6.6.1, as the difference of total energies with and without a core hole, corrected on a surface for the hole's periodic images. Each functional takes the same structure, which r²SCAN+rVV10 in our DFT code relaxed, mostly from a learned potential's proposal. Each element's binding energies are tied to one measured line, so the functionals' agreement on their size shows little, and it's their changes between members that test them. The runs have a frozen core, and on our test molecules r²SCAN's 2p shifts of Al, Si, P and S were on average 6 to 7% larger than all-electron PySCF's, by up to 0.6 eV, and some metals' were off by as large a share or more. A small shift whose initial- and final-state parts nearly cancel can be off by a larger one. A member with unlike atoms of an element gives the sort that its note names. Unless the quantity names an element, that atom can be of another element from one member to the next, as the one that binds comes first. Outside metals each face has its own zero, its vacuum level, so a change of binding energy between faces includes that of their potentials, and spectra wouldn't show it as it stands. Members can differ in their site and coverage, and their own records have the known errors."], "members": [{"member": "SiH3Cl", "note": "2p3/2 of Cl in ClH2Si, bonded to Si; its sort is unchecked against measurements", "r²SCAN": 199.43, "RPBE": 199.42, "PBEsol": 199.38}, {"member": "SiH2Cl2", "note": "2p3/2 of Cl in Cl2Si, bonded to Si; its sort is unchecked against measurements", "r²SCAN": 199.02, "RPBE": 199.02, "PBEsol": 198.98}, {"member": "SiHCl3", "note": "2p3/2 of Cl, bonded to 3 Co of the surface; its sort is unchecked against measurements", "r²SCAN": 198.61, "RPBE": 198.65, "PBEsol": 198.67}, {"member": "SiCl4", "note": "2p3/2 of Cl, bonded to 3 Co of the surface; its sort is unchecked against measurements", "r²SCAN": 198.63, "RPBE": 198.67, "PBEsol": 198.7}], "agreement": {"margin": 0.1, "all methods": {"on_each_member's_sign": {"agree": 4, "disagree": 0}, "on_each_pair's_order": {"agree": 5, "disagree": 0, "too_close_to_tell": 1}}, "RPBE against r²SCAN": {"on_each_member's_sign": {"agree": 4, "disagree": 0}, "on_each_pair's_order": {"agree": 5, "disagree": 0, "too_close_to_tell": 1}, "mean_difference": 0.0175, "mean_absolute_difference_as_percent_of_the_mean_size": 0.0, "mean_absolute_difference_in_changes_between_members_as_percent_of_their_mean_size": 6.7}, "PBEsol against r²SCAN": {"on_each_member's_sign": {"agree": 4, "disagree": 0}, "on_each_pair's_order": {"agree": 5, "disagree": 0, "too_close_to_tell": 1}, "mean_difference": 0.01, "mean_absolute_difference_as_percent_of_the_mean_size": 0.0, "mean_absolute_difference_in_changes_between_members_as_percent_of_their_mean_size": 16.1}}}]}